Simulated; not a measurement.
{"formula": "Mn2GaCr3O8", "space_group": "R-3m", "property": "magnetic ground state among collinear orders", "method": {"name": "r²SCAN+U (U = 1.7 eV on Mn and 1 eV on Cr)", "program": "dft", "known_error": "On oxides and halides with a U in our tests, it told rightly whether a magnet has a net moment or is an antiferromagnet in 158 of 184, missed measured ordered moments by 0.3 μB on average, and gave an order to 10 of 11 that really have none. Its competing phases and elements may have used one too. Put on one zero, their energies agreed within 0.13 meV per atom in nine of ten, but about one magnetic run in fifty ended in another state."}, "notes": ["The moments are spins alone, and a site's is that within a sphere whose radius is about 0.4 of its atom's shortest bond.", "In our tests on oxides, the gap in r²SCAN with a U missed measured ones by 0.5 eV on average, and was about as often too wide as too narrow."], "caution": "Some of these results are doubtful; see the notes after them.", "values": {"magnetic_order": "ferrimagnetic", "kind_of_order_is_decided_in_this_method": true, "net_moment_μB_per_formula_unit": 1.0, "magnetisation_T": 0.077, "site_moments_μB": {"Mn": 4.03, "Cr": -2.44}, "list_of_orders": [{"order": "the ground state's order (spins opposed in none of the Cr–Cr pairs at 3.00 Å and all of the Cr–Mn pairs at 3.51 Å)", "energy_meV_per_magnetic_atom": -21}, {"order": "spins opposed in 1/3 of the Cr–Cr pairs at 3.00 Å and 61% of the Cr–Mn pairs at 3.51 Å", "energy_meV_per_magnetic_atom": -19.5}, {"order": "spins opposed in none of the Cr–Cr pairs at 3.00 Å and 2/3 of the Cr–Mn pairs at 3.51 Å", "energy_meV_per_magnetic_atom": -18.1}, {"order": "parallel spins", "energy_meV_per_magnetic_atom": 0}]}, "structure": {"cell": {"a": 5.988, "c": 14.586}, "sites": [["Mn", "6c", 0, 0, 0.3755], ["Ga", "3a", 0, 0, 0], ["Cr", "9d", 0.5, 0, 0.5], ["O", "6c", 0, 0, 0.2358], ["O", "18h", 0.1475, 0.8525, 0.0877]], "relaxed_in": "r²SCAN+U (U = 1.7 eV on Mn and 1 eV on Cr)", "starting_structure": "a guess, made by putting other elements into another crystal's structure, and relaxing or resizing it with learned potentials"}, "ground_state": {"method": "r²SCAN+U", "program": "dft", "energy_above_hull_meV_per_atom": 1}, "notes_on_the_results": {"notes": ["By their coarse meshes of k-points, the list's energies can be several meV off.", "Spins are parallel out to 2.99 Å, and opposed in all of the Cr–Mn pairs at 3.50 Å and in none of the Mn–Mn pairs at 3.63 Å.", "This is the lowest state found from 12 collinear starts. The list's distances and energies, per Mn or Cr atom, are from rougher runs with fewer k-points, on the structure relaxed from parallel spins. With the two compared states relaxed and with the full k-points, this state lies 22 meV per Mn or Cr atom below parallel spins. In rougher runs, whose k-points may differ, another magnetic order has nearly the lowest one's energy, and a gap in r²SCAN+U that is about 0.3 eV wider. The list leaves out further states, from −17.4 up."]}}